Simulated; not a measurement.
{"material": "Cmcm ZrSi(010) on I4/mcm CuAl₂(101)", "family": "joints between two conductors", "design": {"substrate": "CuAl2", "film": "ZrSi", "fit": 1}, "method": "One abrupt interface between two stoichiometric slabs in vacuum, at 0 K, with the film strained to the substrate. Indices are on the axes of each space group's standard setting. Each crystal was relaxed beforehand in r²SCAN+rVV10 in VASP. The learned potential PET-MAD ranked its faces and endings, and with D3 chose the arrangement, and but for magnetic metals and some other magnets set the film's thinning and inner displacements and each slab's far face, which DFT holds as they are. r²SCAN+rVV10 in our DFT code (PAW, 480 eV, dipole correction) relaxed up to 6 Å on each side of the interface, and the same atoms of each slab alone, for up to three pairs of endings. The values are those of the pair with the highest work of separation less the cost of its two cuts, which is the potential's less what the bare slabs gain in DFT.", "check_against_measurements": {"summary": "The works were compared with published values for 30 pairs. The 6 pairs of solid elements, whose values rest on estimated surface energies, were 0.27 J/m² off (root mean square), but the 24 of a metal on a carbide, nitride or boride, mostly measured as liquid drops and then raised by 28% (the median by which the solid metals' calculated surface energies exceed their liquids' measured surface tensions), were 1.3 J/m² too high on average, and their differences hardly beat predicting none (1.15 against 1.26 J/m²). The work functions of 41 faces, nearly all of elements, were 0.31 eV off, and 0.11 eV too low on average. Works between other compounds, and the distance, are unchecked. About a fifth of the library was added after this comparison: most of its magnets, ordered alloys and semimetals, every crystal of over 24 atoms, and those with Pr, Nd or a noble gas.", "properties": {"work of separation": {"bar": "missed, with an error in a change of 1.18 J/m², against a bar of 0.45 and 1.44 for predicting no change", "least_change_taken_as_resolved": "1.45 J/m²"}, "contact potential": {"bar": "missed, with an error in a change of 0.41 eV, against a bar of 0.30 and 0.82 for predicting no change", "least_change_taken_as_resolved": "0.45 eV"}}}, "warnings": ["Nothing tests how far the two crystals would react in time, or whether this interface could be grown. Other faces, endings or oxygen contents can give very different values."], "caution": "Some of these results are doubtful; see the notes after them.", "substrate": {"formula": "CuAl2", "space_group": "I4/mcm", "lattice_lengths_A": [5.99, 5.99, 4.791], "face": "(101)", "cells_in_the_ending": 1, "outer_planes_before_relaxing": "Al, Cu at 0.3 Å, Al at 0.7 Å, Al at 1.9 Å", "on_the_relaxed_bare_face": "each element's outermost atom lies at a depth of 0.0 Å for Al and 0.3 Å for Cu", "bare_work_function_eV": 4.68}, "film": {"formula": "ZrSi", "space_group": "Cmcm", "lattice_lengths_A": [3.763, 9.933, 3.751], "face": "(010)", "cells_in_the_ending": 1, "outer_planes_before_relaxing": "Si, Zr at 0.7 Å, Zr at 2.7 Å", "on_the_relaxed_bare_face": "each element's outermost atom lies at a depth of 0.0 Å for Si and 0.5 Å for Zr", "note": "The lattice lengths are the unstrained crystal's, and the bare levels the strained film's.", "bare_work_function_eV": 4.54}, "fit": "8 cells of ZrSi(010) on 5 of CuAl₂(101), with [100] along [10-1], in 114.9 Å² and 201 atoms; the film is strained by +1.9% and −0.2% in the plane and −0.3% along its normal", "values": {"work_of_separation_J_per_m2": 2.61, "shortest_distance_across_A": 2.32, "contact_potential_eV": -0.14}, "standard_errors": {}, "definitions": {"work_of_separation_J_per_m2": "The energy to part the interface into two relaxed slabs, with the film still strained.", "shortest_distance_across_A": "The shortest distance between an atom of the substrate and one of the film.", "contact_potential_eV": "The film's work function less the substrate's, on the bare faces that join."}, "search": ["the learned potential PET-MAD, with D3's dispersion, relaxed 32 placings, and has a work of separation of 2.85 J/m² for this one", "CuAl₂ ends, before relaxing and in one cell of its face, in Al, Cu at 0.3 Å, Al at 0.7 Å, Al at 1.9 Å", "ZrSi ends, before relaxing and in one cell of its face, in Si, Zr at 0.7 Å, Zr at 2.7 Å"], "other_endings": [], "bonding": "shortest distance across 2.32 Å (Si–Cu, the film's atom first); contacts within 1.17 times their covalent radii and 0.7 Å of both atoms' shortest: Si–Cu 8.7 per nm² at 2.32–2.67 Å, Si–Al 11.3 per nm² at 2.53–2.70 Å, Zr–Al 12.2 per nm² at 2.77–3.29 Å, Zr–Cu 8.7 per nm² at 2.81–3.04 Å", "structure": {"cell_A": [[6.045, 4.721, 0.0], [-12.239, 9.442, 0.0], [0.0, 0.0, 40.32]], "symbols": "Al Cu Al Al Cu Al Al Cu Al Al Cu Al Al Cu Al Al Cu Al Al Cu Al Al Cu Al Al Cu Al Al Cu Al Al Cu Al Al Cu Al Al Cu Al Al Cu Al Al Cu Al Al Cu Al Al Cu Al Al Cu Al Al Cu Al Al Cu Al Al Cu Al Al Cu Al Al Cu Al Al Cu Al Al Cu Al Al Cu Al Al Cu Al Al Cu Al Al Cu Al Al Cu Al Al Cu Al Al Cu Al Al Cu Al Al Cu Al Al Cu Al Si Zr Zr Si Si Zr Zr Si Si Zr Zr Si Si Zr Zr Si Si Zr Zr Si Si Zr Zr Si Si Zr Zr Si Si Zr Zr Si Si Zr Zr Si Si Zr Zr Si Si Zr Zr Si Si Zr Zr Si Si Zr Zr Si Si Zr Zr Si Si Zr Zr Si Si Zr Zr Si Si Zr Zr Si Si Zr Zr Si Si Zr Zr Si Si Zr Zr Si Si Zr Zr Si Si Zr Zr Si Si Zr Zr Si Si Zr Zr Si", "substrate_atoms": 105, "positions_from_the_learned_potential_A": [[-5.24, 13.19, 6.88], [-5.6, 10.81, 7.08], [-3.15, 11.42, 7.45], [-9.27, 9.18, 8.64], [-6.86, 9.81, 9.0], [-5.67, 12.0, 9.36], [-3.3, 11.39, 10.51], [-8.08, 8.88, 10.87], [-5.65, 9.55, 11.2], [-5.68, 11.97, 12.38], [-9.29, 7.94, 12.72], [-3.17, 10.14, 13.06], [-5.69, 9.55, 14.1], [-4.4, 11.73, 14.5], [-8.01, 7.65, 14.88], [-3.22, 10.11, 16.16], [-5.66, 10.8, 16.23], [-10.19, 8.18, 16.58], [-8.19, 8.25, 18.36], [-5.75, 8.05, 18.84], [-5.07, 10.48, 18.48], [-1.55, 8.47, 6.88], [-1.91, 6.09, 7.08], [0.54, 6.7, 7.45], [-5.58, 4.46, 8.64], [-3.17, 5.09, 9.0], [-1.99, 7.28, 9.36], [0.39, 6.67, 10.51], [-4.4, 4.16, 10.87], [-1.96, 4.83, 11.2], [-1.99, 7.25, 12.38], [0.44, 7.94, 12.72], [0.52, 5.42, 13.06], [-2.01, 4.82, 14.33], [-0.77, 6.98, 14.65], [1.66, 7.69, 14.99], [0.47, 5.43, 16.23], [-2.01, 6.13, 16.72], [-0.72, 8.29, 16.79], [1.77, 7.55, 18.34], [-3.37, 5.23, 18.64], [-0.79, 5.05, 18.61], [-6.41, 8.47, 6.88], [-6.78, 6.09, 7.08], [-4.32, 6.7, 7.45], [-4.4, 9.18, 8.64], [-1.99, 9.81, 9.0], [-6.85, 7.28, 9.36], [-4.48, 6.67, 10.51], [-3.22, 8.88, 10.87], [-0.78, 9.55, 11.2], [-6.86, 7.25, 12.38], [-4.42, 7.94, 12.72], [-4.34, 5.42, 13.06], [-0.84, 9.52, 14.28], [-5.61, 6.95, 14.59], [-3.19, 7.65, 14.99], [-4.41, 5.37, 16.23], [-6.9, 6.11, 16.55], [-5.56, 8.37, 16.54], [-3.17, 7.89, 18.34], [-2.52, 10.44, 18.59], [-5.92, 5.39, 18.62], [2.14, 3.75, 6.88], [-10.47, 10.81, 7.08], [-8.01, 11.42, 7.45], [4.15, 4.46, 8.64], [-11.72, 9.81, 9.0], [1.7, 2.56, 9.36], [-8.16, 11.39, 10.51], [-6.91, 13.6, 10.87], [-10.51, 9.55, 11.2], [1.69, 2.53, 12.38], [-8.11, 12.67, 12.72], [-8.03, 10.14, 13.06], [-10.55, 9.57, 14.22], [2.91, 2.29, 14.58], [-6.86, 12.49, 14.85], [-8.01, 10.11, 16.04], [-10.52, 10.73, 16.51], [2.78, 3.52, 16.72], [-6.73, 12.44, 17.59], [-10.92, 9.22, 18.64], [-8.8, 10.92, 18.47], [-2.73, 3.75, 6.88], [2.95, 6.09, 7.08], [-0.64, 1.98, 7.45], [-0.71, 4.46, 8.64], [1.69, 5.09, 9.0], [-3.16, 2.56, 9.36], [-0.79, 1.95, 10.51], [0.47, 4.16, 10.87], [2.9, 4.83, 11.2], [-3.17, 2.53, 12.38], [-0.74, 3.22, 12.72], [-0.66, 0.7, 13.06], [2.86, 4.84, 14.28], [-1.96, 2.29, 14.63], [0.49, 3.02, 14.96], [-0.66, 0.73, 16.13], [2.87, 6.04, 16.63], [-2.03, 3.53, 16.81], [0.4, 2.6, 18.15], [1.74, 4.82, 18.63], [4.26, 5.06, 18.53], [-6.55, 12.36, 33.44], [0.01, 0.86, 32.94], [-6.55, 12.37, 30.75], [0.01, 0.86, 30.17], [-11.08, 8.83, 28.6], [4.54, 4.4, 27.94], [-11.08, 8.83, 25.85], [4.54, 4.4, 25.2], [-6.55, 12.37, 23.56], [-0.0, 0.87, 23.0], [-6.56, 12.41, 20.67], [-0.02, 1.02, 20.26], [-9.57, 10.0, 33.44], [3.03, 3.22, 32.94], [-9.57, 10.01, 30.75], [3.03, 3.22, 30.17], [-8.06, 11.19, 28.6], [1.52, 2.04, 27.94], [-8.06, 11.19, 25.85], [1.52, 2.04, 25.2], [-9.57, 10.01, 23.66], [3.03, 3.23, 23.0], [-9.57, 10.0, 20.97], [2.93, 3.26, 20.25], [3.39, 5.87, 33.44], [-2.3, 3.81, 32.94], [3.39, 5.88, 30.75], [-2.3, 3.81, 30.17], [-1.15, 2.34, 28.6], [2.23, 7.35, 27.94], [-1.15, 2.34, 25.85], [2.24, 7.35, 25.2], [3.39, 5.88, 23.67], [-2.3, 3.82, 23.03], [3.32, 5.88, 21.0], [-2.31, 3.74, 20.26], [0.36, 3.51, 33.44], [0.72, 6.17, 32.94], [0.37, 3.52, 30.75], [0.72, 6.17, 30.17], [1.88, 4.7, 28.6], [-0.79, 4.99, 27.94], [1.88, 4.7, 25.85], [-0.79, 4.99, 25.2], [0.37, 3.52, 23.66], [0.72, 6.18, 23.04], [0.34, 3.6, 20.95], [0.68, 6.25, 20.32], [-4.96, 4.1, 33.44], [-4.6, 6.76, 32.94], [-4.96, 4.11, 30.75], [-4.6, 6.76, 30.17], [-3.45, 5.29, 28.6], [-6.11, 5.58, 27.94], [-3.45, 5.29, 25.85], [-6.11, 5.58, 25.2], [-4.96, 4.11, 23.67], [-4.6, 6.76, 23.04], [-4.92, 4.09, 20.97], [-4.55, 6.72, 20.33], [-1.94, 6.46, 33.44], [-1.58, 9.12, 32.94], [-1.94, 6.47, 30.75], [-1.58, 9.12, 30.17], [-0.43, 7.65, 28.6], [-3.09, 7.94, 27.94], [-0.43, 7.65, 25.85], [-3.09, 7.94, 25.2], [-1.94, 6.47, 23.66], [-1.57, 9.12, 23.03], [-1.95, 6.42, 20.96], [-1.53, 9.01, 20.27], [-7.27, 7.05, 33.44], [-6.91, 9.71, 32.94], [-7.26, 7.06, 30.75], [-6.91, 9.71, 30.17], [-5.75, 8.24, 28.6], [-8.42, 8.53, 27.94], [-5.75, 8.24, 25.85], [-8.42, 8.53, 25.2], [-7.27, 7.06, 23.65], [-6.9, 9.71, 22.98], [-7.26, 6.98, 20.95], [-6.91, 9.65, 20.23], [-4.24, 9.41, 33.44], [-3.88, 12.07, 32.94], [-4.24, 9.42, 30.75], [-3.88, 12.07, 30.17], [-2.73, 10.6, 28.6], [-5.4, 10.89, 27.94], [-2.73, 10.6, 25.85], [-5.4, 10.89, 25.2], [-4.24, 9.42, 23.64], [-3.88, 12.07, 22.98], [-4.18, 9.4, 20.93], [-3.82, 12.07, 20.2]], "relaxed_positions_A": [[-5.24, 13.19, 6.88], [-5.6, 10.81, 7.08], [-3.15, 11.42, 7.45], [-9.27, 9.18, 8.64], [-6.86, 9.81, 9.0], [-5.67, 12.0, 9.36], [-3.3, 11.39, 10.51], [-8.08, 8.88, 10.87], [-5.65, 9.55, 11.2], [-5.68, 11.97, 12.38], [-9.29, 7.94, 12.72], [-3.17, 10.14, 13.06], [-5.69, 9.54, 14.12], [-4.39, 11.74, 14.5], [-8.0, 7.68, 14.89], [-3.2, 10.14, 16.18], [-5.63, 10.78, 16.22], [-10.18, 8.2, 16.59], [-8.14, 8.27, 18.35], [-5.7, 8.12, 18.87], [-5.03, 10.52, 18.48], [-1.55, 8.47, 6.88], [-1.91, 6.09, 7.08], [0.54, 6.7, 7.45], [-5.58, 4.46, 8.64], [-3.17, 5.09, 9.0], [-1.99, 7.28, 9.36], [0.39, 6.67, 10.51], [-4.4, 4.16, 10.87], [-1.96, 4.83, 11.2], [-1.99, 7.25, 12.38], [0.44, 7.94, 12.72], [0.52, 5.42, 13.06], [-2.0, 4.83, 14.32], [-0.76, 6.98, 14.64], [1.69, 7.7, 15.01], [0.51, 5.42, 16.22], [-1.97, 6.17, 16.73], [-0.52, 8.26, 16.78], [1.82, 7.59, 18.31], [-3.33, 5.28, 18.66], [-0.74, 5.09, 18.62], [-6.41, 8.47, 6.88], [-6.78, 6.09, 7.08], [-4.32, 6.7, 7.45], [-4.4, 9.18, 8.64], [-1.99, 9.81, 9.0], [-6.85, 7.28, 9.36], [-4.48, 6.67, 10.51], [-3.22, 8.88, 10.87], [-0.78, 9.55, 11.2], [-6.86, 7.25, 12.38], [-4.42, 7.94, 12.72], [-4.34, 5.42, 13.06], [-0.84, 9.52, 14.27], [-5.6, 6.95, 14.59], [-3.16, 7.68, 14.98], [-4.38, 5.39, 16.23], [-6.87, 6.1, 16.53], [-5.44, 8.35, 16.56], [-3.13, 7.94, 18.33], [-2.5, 10.49, 18.63], [-5.9, 5.49, 18.63], [2.14, 3.75, 6.88], [-10.47, 10.81, 7.08], [-8.01, 11.42, 7.45], [4.15, 4.46, 8.64], [-11.72, 9.81, 9.0], [1.7, 2.56, 9.36], [-8.16, 11.39, 10.51], [-6.91, 13.6, 10.87], [-10.51, 9.55, 11.2], [1.69, 2.53, 12.38], [-8.11, 12.67, 12.72], [-8.03, 10.14, 13.06], [-10.55, 9.57, 14.21], [2.92, 2.31, 14.57], [-6.86, 12.47, 14.85], [-8.0, 10.12, 16.02], [-10.52, 10.74, 16.49], [2.83, 3.53, 16.7], [-6.71, 12.39, 17.59], [-10.97, 9.24, 18.64], [-8.84, 10.92, 18.45], [-2.73, 3.75, 6.88], [2.95, 6.09, 7.08], [-0.64, 1.98, 7.45], [-0.71, 4.46, 8.64], [1.69, 5.09, 9.0], [-3.16, 2.56, 9.36], [-0.79, 1.95, 10.51], [0.47, 4.16, 10.87], [2.9, 4.83, 11.2], [-3.17, 2.53, 12.38], [-0.74, 3.22, 12.72], [-0.66, 0.7, 13.06], [2.86, 4.85, 14.27], [-1.95, 2.29, 14.63], [0.49, 3.03, 14.97], [-0.64, 0.7, 16.1], [2.95, 6.05, 16.67], [-1.94, 3.55, 16.79], [0.49, 2.61, 18.16], [1.81, 4.86, 18.65], [4.35, 5.03, 18.56], [-6.52, 12.39, 33.48], [0.04, 0.88, 32.99], [-6.51, 12.39, 30.79], [0.04, 0.89, 30.21], [-11.05, 8.85, 28.64], [4.57, 4.43, 27.98], [-11.05, 8.85, 25.9], [4.57, 4.43, 25.24], [-6.52, 12.39, 23.6], [0.03, 0.9, 23.02], [-6.5, 12.43, 20.72], [0.01, 1.04, 20.28], [-9.54, 10.03, 33.48], [3.06, 3.24, 32.99], [-9.54, 10.03, 30.79], [3.06, 3.25, 30.21], [-8.03, 11.21, 28.64], [1.55, 2.07, 27.98], [-8.03, 11.21, 25.9], [1.55, 2.07, 25.24], [-9.54, 10.04, 23.68], [3.06, 3.26, 23.01], [-9.55, 10.03, 20.98], [2.98, 3.27, 20.24], [3.42, 5.9, 33.48], [-2.27, 3.83, 32.99], [3.42, 5.9, 30.79], [-2.27, 3.84, 30.21], [-1.11, 2.36, 28.64], [2.27, 7.38, 27.98], [-1.11, 2.36, 25.9], [2.27, 7.38, 25.24], [3.42, 5.9, 23.7], [-2.27, 3.85, 23.05], [3.36, 5.91, 21.0], [-2.28, 3.79, 20.27], [0.4, 3.54, 33.48], [0.76, 6.19, 32.99], [0.4, 3.54, 30.79], [0.76, 6.2, 30.21], [1.91, 4.72, 28.64], [-0.76, 5.02, 27.98], [1.91, 4.72, 25.9], [-0.75, 5.02, 25.24], [0.39, 3.54, 23.69], [0.75, 6.2, 23.05], [0.37, 3.62, 20.97], [0.72, 6.28, 20.3], [-4.93, 4.13, 33.48], [-4.57, 6.78, 32.99], [-4.93, 4.13, 30.79], [-4.57, 6.79, 30.21], [-3.42, 5.31, 28.64], [-6.08, 5.61, 27.98], [-3.42, 5.31, 25.9], [-6.08, 5.61, 25.24], [-4.93, 4.13, 23.69], [-4.56, 6.78, 23.06], [-4.89, 4.13, 20.97], [-4.51, 6.76, 20.34], [-1.91, 6.49, 33.48], [-1.55, 9.14, 32.99], [-1.9, 6.49, 30.79], [-1.55, 9.15, 30.21], [-0.4, 7.67, 28.64], [-3.06, 7.97, 27.98], [-0.39, 7.67, 25.9], [-3.06, 7.97, 25.24], [-1.9, 6.49, 23.69], [-1.54, 9.14, 23.04], [-1.91, 6.46, 20.97], [-1.5, 9.06, 20.27], [-7.23, 7.08, 33.48], [-6.87, 9.73, 32.99], [-7.23, 7.08, 30.79], [-6.87, 9.74, 30.21], [-5.72, 8.26, 28.64], [-8.39, 8.56, 27.98], [-5.72, 8.26, 25.9], [-8.39, 8.56, 25.24], [-7.23, 7.08, 23.69], [-6.87, 9.73, 22.99], [-7.22, 7.02, 20.97], [-6.88, 9.71, 20.24], [-4.21, 9.44, 33.48], [-3.85, 12.09, 32.99], [-4.21, 9.44, 30.79], [-3.85, 12.1, 30.21], [-2.7, 10.62, 28.64], [-5.36, 10.92, 27.98], [-2.7, 10.62, 25.9], [-5.36, 10.92, 25.24], [-4.21, 9.45, 23.68], [-3.85, 12.1, 23.0], [-4.15, 9.44, 20.96], [-3.79, 12.1, 20.2]], "largest_force_eV_per_A": 0.027}, "notes_on_the_results": {"warnings": ["The joined cell has rearranged, moving an atom of Cu in CuAl₂ by 2.2 Å, and another search could end elsewhere."]}, "run_times": ["structure search with the learned potential PET-MAD and D3 (201 atoms): 318 s on 16 vCPUs (Intel Xeon).", "r²SCAN+rVV10 relaxation of a slab in our DFT code, 3 runs (96 to 201 atoms): 75 to 444 s each on 16 vCPUs (AMD EPYC, Intel Xeon).", "r²SCAN+rVV10 single point of a slab in our DFT code, 3 runs (96 to 201 atoms): 55 to 673 s each on 16 vCPUs (AMD EPYC, Intel Xeon)."]}